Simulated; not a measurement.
{"formula": "Sm3FeAlS7", "space_group": "P6_3", "property": "magnetic ordering temperature, exchange couplings and magnons", "method": {"name": "r²SCAN linear response, with a classical Monte Carlo", "program": "Our DFT code and UppASD 6.0.2"}, "notes": ["These values belong to the calculated collinear order, which may well not be the real one, and another order would have others.", "The spins are turned slightly, with all the electrons free to relax, and the energy is mapped on E = −Σ J e·e over pairs of unit vectors, so a positive J favours parallel spins.", "The Curie–Weiss temperature is much rougher than an ordering temperature, and can have the wrong sign where couplings compete.", "A coupling's neighbours are the number of such pairs that an atom of its first site has, on average.", "With the same couplings, quantum spins S would have mean-field and Curie–Weiss temperatures (S + 1)/S times as large as these classical ones.", "The remaining notes are on the crystal's structure and ground state.", "Sm is calculated as trivalent, with its 4f electrons held in the core, so their moment and levels are left out. Its PAW file is pslibrary's, regenerated with an added f projector that was set by agreement with VASP.", "Sm's empty 4f level may really lie below the conduction band, and narrow the gap.", "r²SCAN can choose the wrong magnetic order, or give one to a crystal that really has none."], "caution": "Some of these results are doubtful; see the notes after them.", "values": {"neel_temperature_without_4f_moments_K": null, "mean_field_temperature_without_4f_moments_K": 267, "curie_weiss_temperature_without_4f_moments_K": -271, "model_keeps_the_order": true, "magnon_bandwidth_meV": 35, "fastest_magnon_speed_km_per_s": 17, "mean_spins_with_what_they_induce_μB": {"Fe": 3.9}, "chief_couplings": [{"pair": "Fe–Fe", "distance_Å": 3.08, "neighbours": 2, "spins": "opposed", "J_meV": -34.5}, {"pair": "Fe–Fe", "distance_Å": 6.17, "neighbours": 2, "spins": "parallel", "J_meV": -0.19}, {"pair": "Fe–Fe", "distance_Å": 9.25, "neighbours": 2, "spins": "opposed", "J_meV": -0.22}, {"pair": "Fe–Fe", "distance_Å": 10.26, "neighbours": 12, "spins": "opposed", "J_meV": {"from": -0.05, "to": -0.01}}]}, "structure": {"cell": {"a": 9.79, "c": 6.169}, "sites": [["Sm", "6c", 0.1528, 0.377, 0], ["Fe", "2a", 0, 0, 0.3202], ["Al", "2b", "1/3", "2/3", 0.4231], ["S", "2b", "1/3", "2/3", 0.784], ["S", "6c", 0.0935, 0.5714, 0.2738], ["S", "6c", 0.0985, 0.2347, 0.5797]], "relaxed_in": "r²SCAN", "starting_structure": "a calculated one from the Materials Project"}, "ground_state": {"method": "r²SCAN", "program": "our DFT code", "energy_above_hull_meV_per_atom": 3, "magnetic_order_without_4f_moments": "antiferromagnetic"}, "notes_on_the_results": {"notes": ["In this calculation it is an insulator. The 4f spins of Sm are left out, since those electrons are held in the core. So these results are for the other spins alone. In the real crystal the 4f spins couple to those, which can change the order, its temperature and its magnons, most where the other spins' own couplings are weak.", "All of one atom's couplings add up to: Fe +69.1 meV. In such a sum each counts as positive where it favours this order. The model fades them out between 7 and 14 Å, and each sum is of the faded ones, though the chief couplings are given whole. In the model, parallel spins lie 70 meV per spin above this order, with the structure held.", "In the model this order is stable against every small turn, so no spiral, canting or other order lies lower.", "In a classical Monte Carlo (UppASD) it orders at 12 K, against 267 K in mean field. Its couplings of over a twentieth of the strongest join the spins only into chains. The Monte Carlo's figure then rests on what little holds the order together, and on the shape of the sample that was simulated, so it isn't given as a value. Whether and where the real crystal orders would also depend on quantum fluctuations and on the anisotropy, which is left out.", "The magnons are from linear spin-wave theory without anisotropy. The long waves' speed in the slowest direction couldn't be settled.", "The response is on a k-mesh of 60 points, with a smearing of 0.05 eV.", "For Cr, Mn, Fe and Ni, r²SCAN's couplings are usually too strong (judging by Alaei et al., arXiv:2504.15764). Classical spins order too low, which partly hides that in the temperature.", "The remaining notes are on the crystal's structure and ground state.", "A distortion to a lower symmetry strains the crystal by up to 0.5% and shifts atoms by up to 0.04 Å, which is averaged out in the structure that is given.", "Without a U, the gap in r²SCAN of a compound with moments on an open d shell can be several times too narrow."]}, "run_times": {"this_property": ["Our DFT code, r²SCAN single point (24 atoms, 36 k-points, spin-polarised, light settings): 31 s on 16 vCPUs (AMD EPYC).", "Our DFT code, r²SCAN single point with exchange couplings (24 atoms, 60 k-points, spin-polarised): 7.3 min on 16 vCPUs (AMD EPYC).", "UppASD, classical Heisenberg Monte Carlo temperature scan with the model's ground state and spin waves (2 spins and 50 couplings per cell, supercells of some thousands of spins): 2.9 min on 2 vCPUs (AMD EPYC).", "Together these used 2.2 vCPU-hours."]}}